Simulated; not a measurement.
{"formula": "Cu4CdZnSn2S8", "space_group": "P-42m", "property": "point defect", "of": {"defect": "Sb on Sn's site", "site": ["Sn", "1d", 0.5, 0.5, 0]}, "method": {"name": "HSE06 supercell at one k-point, with the atoms held where r²SCAN left them after a search in PBEsol, and corrected for its size", "program": "VASP 6.6.1, with our DFT code for the band gap and the permittivities, and pydefect 0.10.1 for the correction"}, "notes": ["Only the nearest neighbours are listed, so longer bonds may be left out.", "The remaining notes are on the crystal's structure and ground state.", "r²SCAN puts Cu's and Ag's filled d levels too high, so such a compound's gap is typically 0.6 to 1.1 eV too narrow, and can close."], "caution": "Some of these results are doubtful; see the notes after them.", "structure": {"cell": {"a": 5.488, "c": 10.894}, "sites": [["Cu", "4m", 0, 0.5, 0.256], ["Cd", "1a", 0, 0, 0], ["Zn", "1b", 0.5, 0.5, 0.5], ["Sn", "1c", 0, 0, 0.5], ["Sn", "1d", 0.5, 0.5, 0], ["S", "4n", 0.2569, 0.2569, 0.142], ["S", "4n", 0.2558, 0.2558, 0.6303]], "relaxed_in": "r²SCAN", "starting_structure": "a calculated one from the Materials Project"}, "values": {"host_band_gap_eV": 1.14, "stable_charges": [1, 0, -1], "transition_levels": [{"charges": "+1/0", "above_valence_band_eV": 0.67, "below_conduction_band_eV": 0.47}, {"charges": "0/-1", "above_valence_band_eV": 1.07, "below_conduction_band_eV": 0.07}]}, "ground_state": {"method": "r²SCAN", "program": "our DFT code", "energy_above_hull_meV_per_atom": 10, "magnetic_order": "none"}, "notes_on_the_results": {"notes": ["Charges from +1 to −1 were calculated, in a supercell of 64 atoms whose images lie 11.0 Å apart. There, at one mean-value k-point, away from Γ, VASP relaxed eleven defect structures with PBEsol, and then, with r²SCAN, the best at each charge that the defect held. A relaxation stops, often at its first step in the second functional, once it is predicted to gain under 4 meV more in the first or 8 meV in the second, and that gain is counted. One that runs out of steps may have up to 50 meV left. The size correction (after Kumagai and Oba) uses a static permittivity of 11.0 to 11.5 by axis, from our DFT code's perturbation theory with r²SCAN. That functional gives this crystal a direct gap of only 0.31 eV, so the permittivity is a rough one, from a coarse k-mesh that avoids the points of high symmetry. Of two sites it is on the one that is lowest at a charge of +1, by 0.05 eV in PBEsol. Its other charges were started only there, and on another site its levels may differ.", "VASP then ran HSE06 on three of the defect's structures and on the perfect cell, with the atoms held. Those are the states that were stable in r²SCAN or might become so, and the hybrid hasn't tested any other charge. The valence-band top is the perfect cell's highest level, moved by r²SCAN's step from its k-point to the true top, and the gap of 1.1 eV is HSE06's by our DFT code. These values leave out spin–orbit coupling, which narrows the ground state's gap by 0.02 eV.", "As the Fermi level rises through the gap, the defect's charge goes from +1 to 0, then −1. (+1/0) lies 0.67 eV above the valence-band top and 0.47 eV below the conduction-band bottom. (0/−1) lies 1.07 eV above the valence-band top and 0.07 eV below the conduction-band bottom.", "Counting from the valence-band top, the study from r²SCAN's energies, in the same gap, has (+1/0) at 0.69 eV; (0/−1) at 1.06 eV.", "At a charge of +1, it has 4 S at 2.46 Å, where Sn had 4 S at 2.44 Å. At a charge of 0, with one unpaired electron and 74% of the atoms' spin on four S and one Sb, it has 4 S at 2.52 to 2.54 Å, where Sn had 4 S at 2.44 Å. At a charge of −1, it has 4 S at 2.57 to 2.67 Å, where Sn had 4 S at 2.44 Å, and lies 0.3 Å off the site.", "Not every starting structure settled in the search for a distortion that traps an electron at a charge of +1, so a lower state at a charge of 0 may have been missed.", "The level (0/−1) lies so near the conduction-band bottom that the charge −1 may not be stable."], "on_the_method": {"known_error": "Twenty donors' levels were 0.13 eV from measured ones on average, but the eight deeper than 0.1 eV were 0.3 off and the worst 1.2."}}, "run_times": {"this_property": ["Our DFT code, r²SCAN single point (16 atoms, 36 k-points): 11 s on 4 vCPUs (Intel Xeon).", "Our DFT code, HSE06 single point with band energies (16 atoms, 75 k-points, bands at 4 k-points): 4.2 min on 16 vCPUs (Intel Xeon).", "Our DFT code, r²SCAN single point with band energies (16 atoms, 64 k-points, bands at 4 k-points): 12 s on 4 vCPUs (Intel Xeon).", "Our DFT code, r²SCAN DFPT permittivity and Born charges with their ground state (16 atoms, 32 k-points): 3.0 min on 16 vCPUs (Intel Xeon).", "Our DFT code, r²SCAN DFPT Γ-point phonons with their ground state (16 atoms, 32 k-points): 17 min on 16 vCPUs (Intel Xeon).", "pydefect, finite-size charge corrections, 15 runs: 2 to 4 s each on 4 vCPUs (AMD EPYC), summing to 45 s.", "Its runs, timed or not, include those on the perfect crystal, and the semilocal search for the defect's structures."]}}